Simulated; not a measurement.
{"formula": "Na2In2GeS6", "space_group": "Cc", "property": "relaxed structure and ground state", "method": {"name": "revPBE+D3", "program": "dft", "in_general": "The crystal is relaxed with density functional theory in a plane-wave PAW code, using revPBE+D3, with spin. That is revPBE, a GGA functional, with the D3(BJ) correction for dispersion forces. DFT starts from a learned potential's guess (PET-MAD or PET-OMat) where that lies near the starting structure, and from the starting structure too where the guess goes far. A few collinear magnetic orders are tried wherever a moment survives, and the relaxation keeps the starting symmetry unless such an order lowers it. All this is at 0 K, for perfectly ordered crystals, without zero-point energy, spin–orbit coupling or a Hubbard U."}, "structure": {"cell": {"a": 12.211, "b": 7.602, "c": 12.17, "beta": 109.57}, "sites": [["Na", "4a", 0, 0.078, 0], ["Na", "4a", 0.2173, 0.3274, 0.6532], ["In", "4a", 0.031, 0.422, 0.3054], ["In", "4a", 0.3415, 0.0759, -0.0029], ["Ge", "4a", 0.2848, 0.2277, 0.2488], ["S", "4a", 0.0126, 0.273, 0.4769], ["S", "4a", 0.2048, 0.0109, 0.7948], ["S", "4a", 0.2073, 0.2725, 0.0574], ["S", "4a", 0.2447, 0.4586, 0.3431], ["S", "4a", 0.4068, 0.1942, 0.6153], ["S", "4a", 0.4765, 0.241, 0.2915]], "relaxed_in": "revPBE+D3", "starting_structure": "a measured one from the Crystallography Open Database", "before_relaxation": {"space_group": "Cc", "cell": {"a": 12.165, "b": 7.821, "c": 12.236, "beta": 108.66}, "sites": [["Na", "4a", 0, 0.0716, 0], ["Na", "4a", 0.2191, 0.316, 0.6571], ["In", "4a", 0.0347, 0.4207, 0.3075], ["In", "4a", 0.3517, 0.0651, 0.0025], ["Ge", "4a", 0.2895, 0.2224, 0.2519], ["S", "4a", 0.0154, 0.2778, 0.4767], ["S", "4a", 0.2127, 0.0024, 0.807], ["S", "4a", 0.2176, 0.2513, 0.0634], ["S", "4a", 0.2451, 0.4546, 0.3344], ["S", "4a", 0.4148, 0.1922, 0.6213], ["S", "4a", 0.4804, 0.2276, 0.3013]]}}, "values": {"volume_Å3_per_atom": 24.19, "density_g_per_cm3": 3.37, "formation_energy_eV_per_atom": -0.803, "band_gap_eV": 2.27, "least_direct_gap_eV": 2.27, "magnetic_order": "none"}, "measured": ["Measured at an unlisted temperature: a = 12.165 Å, b = 7.821 Å, c = 12.236 Å and β = 108.66° (Yohannan and Vidyasagar, Journal of Solid State Chemistry, 2016; COD 1561503). The relaxed volume is 3.5% smaller. In the measured cell, the relaxed fractional coordinates put every atom within 0.18 Å of its measured place."], "notes_on_the_results": {"notes": ["Relaxed Na₂In₂GeS₆: space group Cc, 22 atoms in the primitive cell, 24.19 Å³ per atom, 3.37 g/cm³", "Neighbours: Na1 has 5 S at 2.69 to 3.08 Å [distorted NaS₅ trigonal bipyramid; 1 more S at 3.68 Å]. Na2 has 5 S at 2.70 to 3.24 Å [1 more S at 3.88 Å]. In1 and In2 have 4 S at 2.45 to 2.52 Å [InS₄ tetrahedron, angles 97 to 119°]. Ge has 4 S (2 at 2.22, 1 at 2.23 and 1 at 2.24 Å) [GeS₄ tetrahedron, angles 104 to 120°]. S1 and S5 have 2 In at 2.45 to 2.48 Å and 2 Na at 2.69 to 2.73 Å. S2 and S6 have 1 Ge at 2.22 Å, 1 In at 2.51 to 2.52 Å (Ge–S–In 102°) and 1 Na at 2.81 to 2.99 Å. S3 has 1 Ge at 2.23 Å, 1 In at 2.50 Å (Ge–S–In 97°) and 2 Na at 2.81 and 3.24 Å. S4 has 1 Ge at 2.24 Å, 1 In at 2.51 Å and 2 Na at 2.75 and 3.08 Å. The shortest In–Ge distance is 3.55 Å, Na–Ge 3.58 Å, In–In 3.80 Å and Na–In 3.88 Å.", "DFT ends in this structure both from the starting structure and from a learned potential's guess.", "Formation energy: −0.803 eV per atom, from bcc Na (space group Im-3m), fcc In (space group Fm-3m, not its usual form), Ge (space group Fd-3m) and orthorhombic S₈ (space group Fddd).", "Magnetism: no moments survive from a start with parallel spins.", "Band gap (revPBE+D3): 2.27 eV, direct, at Γ."]}, "run_times": {"this_calculation": ["The learned potential PET-MAD, first guess at the structure, which DFT may not use (22 atoms): 15 s on 4 vCPUs (AMD EPYC).", "revPBE+D3 single point, 3 runs (22 atoms): from 34 s (72 k-points) to 36 s (24 k-points, spin-polarised) on 4 vCPUs (AMD EPYC), summing to 1.8 min.", "revPBE+D3 relaxation (22 atoms, 24 k-points, 8 steps): 13 s on 16 vCPUs (AMD EPYC).", "revPBE+D3 relaxation (22 atoms, 15 k-points, 6 steps): 30 s on 4 vCPUs (AMD EPYC).", "revPBE+D3 single point with band energies (22 atoms, 24 k-points, bands at 54 k-points): 36 s on 16 vCPUs (Intel Xeon).", "revPBE+D3 single point with band energies, 2 runs (22 atoms, 24 k-points): 17 s (bands at 8 k-points) and 19 s (bands at 13 k-points) on 4 vCPUs (AMD EPYC).", "s-dftd3, D3 dispersion energies at several volumes (22 atoms): 1 s on 4 vCPUs (AMD EPYC).", "Together these used 26 vCPU-minutes."]}}